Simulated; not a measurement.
{"formula": "SbOF", "space_group": "P2_1/c", "property": "refractive index and optical absorption", "method": {"name": "r²SCAN+rVV10 by independent particles, moved to HSE06's gap, without excitons, local fields, phonons or spin–orbit coupling", "program": "dft", "known_error": "In our tests on 54 crystals with direct gaps over 1.2 eV, it missed the refractive index measured below the gap by 3% on average, while Abbe numbers were about a quarter too high, and absorption near the edge was often only half the measured."}, "notes": ["Local fields would lower the index and the absorption most for light polarised perpendicular to its layers. In our tests on four layered semiconductors, that index less the one within the layers was 0.2 to 0.6 too high, so a large birefringence may be half the real one, and a small one many times too small or of the wrong sign. If p, d or f levels of Sb form a band edge, spin–orbit coupling mixes them, which can brighten a weak or forbidden transition, though not one that parity forbids, and can shrink the spread between polarisations.", "Coordinates of k are in the reciprocal axes of the conventional cell.", "The remaining notes are on the crystal's structure and ground state.", "The gap in r²SCAN+rVV10 is typically 20 to 30% too narrow, by our tests."], "caution": "Some of these results are doubtful; see the notes after them.", "values": {"refractive_index_at_long_wavelengths": 2.05, "electronic_permittivity": 4.19, "refractive_index_at_589_nm": 2.12, "refractive_index_at_589_nm_by_polarisation": {"nearly perpendicular to the bc plane": 2.02, "along b": 2.1, "at 5° from c": 2.22}, "birefringence_at_long_wavelengths": 0.171, "birefringence_at_589_nm": 0.195, "abbe_number": 21, "onset_of_direct_absorption_at_1_per_μm_eV": 4.53, "onset_above_band_gap_eV": 0.13, "onset_of_direct_absorption_at_10_per_μm_eV": 4.72, "direct_absorption_at_589_nm_per_μm": 0, "efficiency_of_an_ideal_solar_cell_0.5_μm_thick_by_direct_absorption_percent": 0.0}, "structure": {"cell": {"a": 6.433, "b": 4.58, "c": 6.356, "beta": 103.05}, "sites": [["Sb", "4e", 0.2162, 0.0648, 0.1959], ["O", "4e", 0.033, 0.2088, 0.8774], ["F", "4e", 0.3175, 0.7135, 0.9695]], "relaxed_in": "r²SCAN+rVV10", "starting_structure": "a calculated one from the Alexandria database"}, "ground_state": {"method": "r²SCAN+rVV10", "program": "dft", "energy_above_hull_meV_per_atom": 25, "magnetic_order": "none"}, "notes_on_the_results": {"notes": ["Every transition is moved up by 0.67 eV, which makes the least direct gap 4.51 eV, as in HSE06. The band gap in HSE06 is 4.40 eV, and without phonons nothing is absorbed between the two.", "The transition across r²SCAN+rVV10's least direct gap, at a point near k = (0.24, 0.09, 0.05), is weak: its Kane energy 2|p|²/m is 0.09 eV, as a mean over polarisations. The first transition at that point whose mean Kane energy is 1 eV or more lies 0.21 eV higher.", "Some polarisation reaches 1 per μm at 4.52 eV, and at 4.67 eV all of them do, a spread of 0.15 eV. The first polarisation lies along b and the last at 22° from c, 90° apart.", "Up to 12 eV, the mean ε₂, smoothed by 0.1 eV, has peaks of 6.3 at 5.7 eV, 5.2 at 8.0 eV and 4.0 at 9.2 eV.", "Spin–orbit coupling, which is left out, narrows the least direct gap by 0.08 eV, and may move the onsets by as much.", "The onsets share the error of HSE06's gap. In our tests on crystals other than halides to which it gave 4 to 6 eV, HSE06 missed 14 measured band gaps by 0.4 eV on average, nearly always too narrow, and 28 edges of absorption by as much, either way.", "The remaining notes are on the crystal's structure and ground state.", "The crystal lies 25 meV per atom above another structure of this formula, a measured one (COD 1528321) in space group Pnma, whose strongest bonds, judged by their lengths, form chains."]}, "run_times": {"this_property": ["HSE06 single point with band energies (12 atoms, 24 k-points, bands at 6 k-points): 13 s on 16 vCPUs (Intel Xeon).", "r²SCAN+rVV10 single point with independent-particle optics (12 atoms, 90 k-points, 95 bands, k·p interpolation between the k-points): 67 s on 4 vCPUs (Intel Xeon).", "r²SCAN+rVV10 single point with independent-particle optics (12 atoms, 90 k-points, 1 k-point for the optics, 22 empty bands): 34 s on 4 vCPUs (Intel Xeon).", "Together these used 10 vCPU-minutes."]}}